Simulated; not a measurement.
{"formula": "Sr4Ag3Ge", "space_group": "Pmm2", "property": "plasma frequency and Fermi velocity", "method": {"name": "r²SCAN", "program": "The DFT code and BoltzTraP2 26.3.1", "known_error": "In our tests on 28 metals, its plasma frequencies missed the measured ones by 13% in the median and were mostly too high, most of all in the magnets Fe and FeSn, at 1.7 and 2.6 times the measured."}, "notes": ["BoltzTraP2 interpolated the bands from 384 irreducible k-points. The sums over the Fermi surface are at 300 K, without spin–orbit coupling. The plasma frequency is Drude's, unscreened. All electrons are taken to have one mean free path λ, which isn't calculated. Correlations that make electrons heavier are left out.", "These are the figures of the magnetic order that is given, and can change much with that order."], "caution": "The crystal's structure or ground state is in some doubt; see the notes after the results.", "values": {"plasma_frequency_eV": 2.56, "rms_fermi_velocity_1e5_m_per_s": 3.48, "resistivity_times_mean_free_path_1e-16_ohm_m2": 29.5, "lowest_plasma_frequency_eV": 2.04, "highest_plasma_frequency_eV": 2.83, "resistivity_times_mean_free_path_along_best_axis_1e-16_ohm_m2": 25.2, "resistivity_times_mean_free_path_along_worst_axis_1e-16_ohm_m2": 44.6, "spin_polarisation_of_current_percent": -6}, "structure": {"cell": {"a": 4.61, "b": 4.684, "c": 11.564}, "sites": [["Sr", "1a", 0, 0, 0], ["Sr", "1b", 0, 0.5, 0.2676], ["Sr", "1c", 0.5, 0, 0.4928], ["Sr", "1d", 0.5, 0.5, 0.7858], ["Ag", "1a", 0, 0, 0.7047], ["Ag", "1b", 0, 0.5, 0.569], ["Ag", "1c", 0.5, 0, 0.1939], ["Ge", "1d", 0.5, 0.5, 0.0705]], "relaxed_in": "r²SCAN", "starting_structure": "a calculated one from the Alexandria database"}, "ground_state": {"method": "r²SCAN", "program": "dft", "energy_above_hull_meV_per_atom": 59, "magnetic_order": "ferromagnetic", "kind_of_order_is_decided_in_this_method": false}, "notes_on_the_results": {"notes": ["The plasma frequency is 2.83 eV along b, 2.73 along a and 2.04 along c, with a root mean square of 2.56.", "The resistivity times λ is 25.2 × 10⁻¹⁶ Ω m² along b, 25.3 along a and 44.6 along c, with a harmonic mean of 29.5.", "The mean plasma frequency is 1.76 eV for the majority spin and 1.86 eV for the minority spin, which add in squares. In these sums the two spins have 0.28 and 0.37 states per eV and atom, with root-mean-square velocities of 3.65 and 3.35 × 10⁵ m/s. With one relaxation time, the current's spin polarisation is 6%, in favour of the minority spin.", "The remaining notes are on the crystal's structure and ground state.", "The magnetic order is undecided, since no order with opposed spins was tried. DFT often gives a metal weak moments that the real one lacks, so this one's may not be real."]}, "run_times": {"this_property": ["r²SCAN single point with band energies, 5 runs (8 atoms, 384 k-points, spin-polarised): from 32 s (bands at 64 k-points) to 63 s (bands at 320 k-points) on 16 vCPUs (AMD EPYC), summing to 4.1 min.", "BoltzTraP2, band interpolation and Boltzmann transport, 3 runs (8 atoms, 15 bands): from 4 s (64 irreducible k-points) to 7 s (384 irreducible k-points) on 4 vCPUs (AMD EPYC), summing to 15 s.", "Together these used 67 vCPU-minutes."]}}